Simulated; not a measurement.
{"formula": "Gd3Sb5O12", "space_group": "I-43m", "property": "magnetic ordering temperature, exchange couplings and magnons", "method": {"name": "r²SCAN fit to collinear orders' energies, with a classical Monte Carlo", "program": "The DFT code and UppASD 6.0.2", "known_error": "Our tests had too few crystals with such spins to give its error."}, "notes": ["These values belong to the calculated collinear order, which may well not be the real one, and another order would have others.", "The couplings are from the energies of collinear orders, with the relaxed crystal held. 9 runs were made, in cells of up to 80 atoms. The k-meshes have 27 points.", "The model leaves out anisotropy, which can hold a collinear order against a small gain.", "The Curie–Weiss temperature is much rougher than an ordering temperature, and can have the wrong sign where couplings compete.", "A coupling's neighbours are the number of such pairs that an atom of its first site has, on average.", "With the same couplings, quantum spins S would have mean-field and Curie–Weiss temperatures (S + 1)/S times as large as these classical ones.", "The model leaves out the spins' dipolar energy, which matters where they order at a few kelvin.", "The values leave out spin–orbit coupling.", "The remaining notes are on the crystal's structure and ground state.", "The gap in r²SCAN is typically 20 to 30% too narrow, by our tests.", "r²SCAN can choose the wrong magnetic order, or give one to a crystal that really has none."], "caution": "Some of these results are doubtful; see the notes after them.", "values": {"curie_temperature_K": null, "mean_field_temperature_K": null, "curie_weiss_temperature_K": -4.3, "model_keeps_the_order": false, "magnon_bandwidth_meV": null, "mean_spins_with_what_they_induce_μB": {"Gd": 7.0}, "chief_couplings": [{"pair": "Gd–Gd", "distance_Å": 3.85, "neighbours": 4, "spins": "67% opposed", "J_meV": -0.29}, {"pair": "Gd–Gd", "distance_Å": 5.44, "neighbours": 2, "spins": "parallel", "J_meV": 0.01}, {"pair": "Gd–Gd", "distance_Å": 6.67, "neighbours": 8, "spins": "67% opposed", "J_meV": 0.0}, {"pair": "Gd–Gd", "distance_Å": 7.7, "neighbours": 4, "spins": "parallel", "J_meV": 0.01}]}, "structure": {"cell": {"a": 10.886}, "sites": [["Gd", "12d", 0.25, 0.5, 0], ["Sb", "8c", 0.244, 0.244, 0.244], ["Sb", "12e", 0.2817, 0, 0], ["O", "24g", 0.0991, 0.0991, 0.3947], ["O", "24g", 0.1389, 0.1389, 0.6628]], "relaxed_in": "r²SCAN", "starting_structure": "a measured one from the Crystallography Open Database"}, "ground_state": {"method": "r²SCAN", "program": "dft", "energy_above_hull_meV_per_atom": 0, "magnetic_order": "ferrimagnetic", "kind_of_order_is_decided_in_this_method": false}, "notes_on_the_results": {"notes": ["They are fitted to E = −Σ J e·e over pairs of unit vectors, so a positive J favours parallel spins. There are 4 couplings, out to 7.7 Å, which take in those of longer bonds. The fit misses the energies by 0.00 meV per spin, where those energies span 1.1 meV per spin. One of the orders lies 0.38 meV per spin below the calculated order.", "All of one atom's couplings add up to: Gd +0.41 meV. In such a sum each counts as positive where it favours this order. In the model, parallel spins lie 0.76 meV per spin above this order, with the structure held.", "Cooled in UppASD, the model ends in another collinear order, 0.38 meV per spin below this order. That gain is 64.8% of the cooled state's energy. In that state the Gd–Gd pairs at 3.85 Å that are parallel in this order have a mean cosine of −1.00, and the Gd–Gd pairs at 7.70 Å that are parallel in this order have a mean cosine of −1.00.", "In a classical Monte Carlo (UppASD) the cooled state orders at 2.8 K, against 4.6 K in mean field. Since that state isn't the collinear order that was calculated, neither of its temperatures is given as a value. In a ferrimagnet the Curie–Weiss temperature describes only the susceptibility far above the transition, and says little about the transition itself.", "The remaining notes are on the crystal's structure and ground state.", "The magnetic order is undecided, since the lowest states are too close to rank with confidence."]}, "run_times": {"this_property": ["r²SCAN single point, 8 runs (3×3×3 k-mesh, spin-polarised): from 16 s (40 atoms) to 1.7 min (80 atoms) on 16 vCPUs (AMD EPYC), summing to 5.4 min.", "r²SCAN single point (40 atoms, 3×3×3 k-mesh, spin-polarised): 54 s on 4 vCPUs (AMD EPYC).", "UppASD, classical Heisenberg Monte Carlo temperature scan with the model's ground state (6 spins and 54 couplings per cell, supercells of some thousands of spins): 41 s on 16 vCPUs (AMD EPYC).", "Together these used 1.7 vCPU-hours."]}}